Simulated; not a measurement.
{"formula": "Y2Au2Bi", "space_group": "P4/mbm", "property": "optical response and colour of a metal", "method": {"name": "r²SCAN+rVV10", "program": "dft", "known_error": "In our tests on 21 metals, its reflectance near 633 nm missed the measured one by 4 percentage points in the median, but by 19 to 28 in copper, TiN and AuAl₂, and in an earlier test by 38 in VN."}, "notes": ["The spectrum is that of independent particles, without local fields or spin–orbit coupling. The free electrons' damping isn't calculated, but taken as 0.1 eV. The transitions between bands are smeared by 0.1 eV, and their lifetimes, which would smooth peaks and dips, are left out.", "A reflectance is a flat surface's at normal incidence, and the colour is that of its mirror reflection in daylight. They and ε are means over polarisations. The film is free-standing and has that mean ε, and the sunlight is AM1.5G. The sphere is far smaller than the wavelength, and a value for a range is a mean over photon energy.", "r²SCAN+rVV10 puts the filled d bands of Au too high, so any transitions from them begin too low, in a true metal by some tenths of an eV.", "The lowest plasmon is taken as the first energy at which ε₁ rises through zero with an ε₂ under 2, or under 5 if that zero is sharp. The strongest peak of energy loss can lie far higher. Over 8 eV ε₁ often grazes zero, so the plasmon can be many eV wide, and another zero could have counted. Its energy hasn't been tested against measurement."], "structure": {"cell": {"a": 7.794, "c": 3.97}, "sites": [["Y", "4g", 0.1692, 0.6692, 0], ["Au", "4h", 0.374, 0.874, 0.5], ["Bi", "2b", 0, 0, 0.5]], "relaxed_in": "r²SCAN+rVV10", "starting_structure": "a calculated one from the Alexandria database"}, "values": {"unscreened_plasma_energy_of_free_electrons_eV": 4.13, "least_unscreened_plasma_energy_over_polarisations_eV": 3.14, "polarisation_of_plasmon_and_onset": "along c", "lowest_plasmon_eV": 13.5, "interband_onset_eV": null, "reflectance_percent": {"450 nm": 56, "550 nm": 56, "633 nm": 60, "650 nm": 61}, "permittivity_at_633_nm": {"ε1": -6.7, "ε2": 21}, "interband_ε2": {"0.5 eV": 35, "0.75 eV": 39, "1 eV": 41, "1.25 eV": 32, "1.5 eV": 28, "2 eV": 20, "3 eV": 13, "5 eV": 5.8}, "plasmonic_quality_−ε1/ε2_at_633_nm": 0.31, "colour_CIELAB": {"L*": 80, "a*": 4, "b*": 1, "C*": 4}, "sunlight_absorbed_by_an_opaque_piece_percent": 38, "daylight_through_a_10_nm_film_percent": 25, "width_of_hyperbolic_range_eV": 0.0, "absorption_of_a_small_sphere_in_water_um2_per_um3": {"400 to 700 nm": 18, "700 to 1350 nm": 4.3}, "mean_interband_ε2_from_800_to_2500_nm": 36}, "ground_state": {"method": "r²SCAN+rVV10", "program": "dft", "energy_above_hull_meV_per_atom": 117, "magnetic_order": "none"}, "notes_on_the_results": {"notes": ["The free electrons' plasma energy is 4.13 eV (3.1 across c and 5.6 along c). The plasmon is given for light polarised along c, where the crystal conducts best. That polarisation's ε₁ first rises through zero at 3.50 eV, but with an ε₂ of 6.3 that is too damped to count as a plasmon. The lowest zero that is sharp, or has little loss, is the plasmon at 13.50 eV.", "Up to 8 eV, the mean ε₂ of the transitions between bands has local peaks of 44 at 0.9 eV and 6.4 at 6.9 eV. For light polarised along c, the ε₂ of the transitions between bands is already over 1 at 0.3 eV, the lowest energy that is looked at, so no onset is given. A clear window, in which it stays under 1 just above the plasmon, is looked for only where the plasmon lies under 5 eV.", "At 633 nm, by axis, ε is −8.5 + 27i across c and −3.2 + 11i along c. Depending on the polarisation, it reflects 65% across c and 50% along c, a contrast of 14 points by the unrounded values.", "The absorption of a small sphere of it in water has no strong, clear peak between 0.5 and 5 eV, but rises to 75 μm² per μm³ by 5 eV. The sphere's plasmon needs ε₁ near −3.5 and a small ε₂.", "From 4.70 eV to 6.92 eV, ε₁ is negative for one polarisation and positive for another, and that is the widest of several such stretches. But to count as hyperbolic it has to be larger in size than ε₂ in both, and no such range is 0.05 eV wide. Within that stretch it comes nearest at 6.16 eV, where ε is −2.2 + 5.5i across c and 2.6 + 6.5i along c."]}, "run_times": {"this_property": ["r²SCAN+rVV10 single point with independent-particle optics (10 atoms, 252 k-points, 63-point k-mesh for the optics, 166 bands, k·p interpolation between the k-points): 1.7 min on 4 vCPUs (Intel Xeon)."]}}